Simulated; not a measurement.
{"formula": "CaV(PO4)2", "space_group": "C2/m", "property": "magnetic ordering temperature, exchange couplings and magnons", "method": {"name": "r²SCAN+U (U = 1 eV on V) fit to collinear orders' energies, with a classical Monte Carlo", "program": "The DFT code and UppASD 6.0.2", "known_error": "On oxides and fluorides with a U it was mostly too low, and came within a quarter of the measured ordering temperature for 7 of 9 in our first test but only 1 of 11 in a second, where it gave 0.1 to 2 times the measured one, and it was far too high for a ferromagnetic iodide."}, "notes": ["These values belong to the calculated collinear order, which may well not be the real one, and another order would have others.", "The couplings are from the energies of collinear orders, with the relaxed crystal held. 10 runs were made, in cells of up to 24 atoms. The k-meshes have 30 to 45 points.", "The model leaves out anisotropy, which can hold a collinear order against a small gain.", "The Curie–Weiss temperature is much rougher than an ordering temperature, and can have the wrong sign where couplings compete.", "A coupling's neighbours are the number of such pairs that an atom of its first site has, on average.", "With the same couplings, quantum spins S would have mean-field and Curie–Weiss temperatures (S + 1)/S times as large as these classical ones.", "With a U the couplings and magnons may still be too strong. Classical spins order too low, which can hide that in the temperature.", "The remaining notes are on the crystal's structure and ground state.", "r²SCAN+U can choose the wrong magnetic order, or give one to a crystal that really has none.", "A U can give moments to a compound with one d electron that really has none, as it does the metal SrVO₃, and VO₂, whose ions really pair."], "caution": "Some of these results are doubtful; see the notes after them.", "values": {"neel_temperature_K": 1.8, "mean_field_temperature_K": 10, "curie_weiss_temperature_K": -8.4, "model_keeps_the_order": false, "magnon_bandwidth_meV": null, "mean_spins_with_what_they_induce_μB": {"V": 1.0}, "chief_couplings": [{"pair": "V–V", "distance_Å": 4.71, "neighbours": 4, "spins": "half opposed", "J_meV": 0.13}, {"pair": "V–V", "distance_Å": 5.22, "neighbours": 2, "spins": "opposed", "J_meV": -1.31}, {"pair": "V–V", "distance_Å": 7.0, "neighbours": 2, "spins": "opposed", "J_meV": -0.02}, {"pair": "V–V", "distance_Å": 8.28, "neighbours": 4, "spins": "half opposed", "J_meV": 0.0}, {"pair": "V–V", "distance_Å": 8.73, "neighbours": 4, "spins": "parallel", "J_meV": 0.0}]}, "structure": {"cell": {"a": 7.852, "b": 5.22, "c": 7, "beta": 92.86}, "sites": [["Ca", "2a", 0, 0, 0], ["V", "2c", 0, 0, 0.5], ["P", "4i", 0.3641, 0, 0.7261], ["O", "4i", 0.2298, 0, 0.5554], ["O", "4i", 0.2889, 0, 0.9186], ["O", "8j", 0.0266, 0.2554, 0.2953]], "relaxed_in": "r²SCAN+U (U = 1 eV on V)", "starting_structure": "a calculated one from the Open Quantum Materials Database"}, "ground_state": {"method": "r²SCAN+U", "program": "dft", "energy_above_hull_meV_per_atom": 0, "magnetic_order": "antiferromagnetic"}, "notes_on_the_results": {"notes": ["They are fitted to E = −Σ J e·e over pairs of unit vectors, so a positive J favours parallel spins. There are 5 couplings, out to 8.7 Å, which take in those of longer bonds. The fit has no separate term for 2 bonds within that reach. They have as many terms as there are energies, so nothing tests the fit.", "All of one atom's couplings add up to: V +2.68 meV. In such a sum each counts as positive where it favours this order. In the model, parallel spins lie 2.4 meV per spin above this order, with the structure held.", "Cooled in UppASD, the model ends in a spiral or canted state, under 0.01 meV per spin below this order. That gain is 0.3% of the cooled state's energy. In that state the V–V pairs at 4.71 Å that are opposed in this order have a mean cosine of −0.17, and the V–V pairs at 4.71 Å that are parallel in this order have a mean cosine of +0.31.", "In a classical Monte Carlo (UppASD) the cooled state orders at 1.8 K, against 10 K in mean field. That state isn't the collinear order that was calculated, but is nearly level with it and has no net moment either, so its temperatures are taken for the crystal's. In one direction its order has next to no stiffness, since its layers or chains are hardly coupled or since couplings cancel, and a lone layer or chain of such spins never quite orders. So the Monte Carlo's figure is only an estimate: the temperature at which the order spreads across the finite sample that was simulated, or across one of its layers. Whether and where the real crystal orders would depend on its anisotropy and on quantum fluctuations, which are left out."]}, "run_times": {"this_property": ["r²SCAN+U single point, 4 runs (24 atoms, spin-polarised): from 10 s (32 k-points) to 14 s (45 k-points) on 16 vCPUs (AMD EPYC), summing to 47 s.", "r²SCAN+U single point, 6 runs (24 atoms, spin-polarised): from 19 s (30 k-points) to 25 s (36 k-points) on 4 vCPUs (AMD EPYC), summing to 2.2 min.", "UppASD, classical Heisenberg Monte Carlo temperature scan with the model's ground state and spin waves (2 spins and 16 couplings per cell, supercells of some thousands of spins): 38 s on 16 vCPUs (AMD EPYC).", "Together these used 32 vCPU-minutes."]}}